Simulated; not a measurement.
{"material": "LaIr2B2C", "space_group": "I4/mmm (139)", "method": "Plane-wave PAW DFT in our DFT code, on a perfect, fully ordered crystal, which may really be disordered, or stable only at another pressure or temperature. The main method, r²SCAN, relaxed it at 0 K within its space group, and searched its primitive cell for a lower electronic or magnetic state. Its Fermi surface is in r²SCAN, PBEsol, LAK (the meta-GGA of Lebeda, Aschebrock and Kümmel), HSE06 and r²SCAN with spin–orbit coupling, all from that structure and any moments, with no further search. Spin–orbit coupling is left out unless it's named. The interpolated bands were cut into sheets at a row of energies, for a thermal mean at 295 K, and Chambers's formula was summed over the electrons' semiclassical orbits on them, without magnetic breakdown. Except in any section on phonons, the scattering isn't calculated. Every state is assumed to have either the same mean free path λ or the same relaxation time, whose size then cancels from the weak-field Hall coefficient.", "definitions": "The Hall tensor R is that of E = (R B) × J, and is negative for electrons. Its mean is a third of its trace. The Hall density is 1/|eR|, from that mean, and counts the carriers only for a single round pocket. ρλ is the resistivity times an equal path, and its mean is that of the mean conductivity. The Hall mobility is the size of the mean R over the mean resistivity, so in an anisotropic metal it mixes directions. It's left out where the anisotropy is extreme, or puts it above the mobility for every choice of axes. The ballistic conductance is per area of the named plane. x lies along a, y in the plane of a and b, and z at right angles to both.", "tests": "Our tests, as shares of a Hall tensor's largest component (or of 0.5e-10 m³/C, if that is more), for assumed scattering: in the main method, finer meshes and sheets moved about 4,000 metals' tensors at 0 K by a median 0.3%, about one in 100 by over 10%, and the worst by 56%. Our own sum over the triangles stands in for the orbits where the usual sheets failed, where ρλ differs over tenfold between directions, or where the tensors at 0 and 295 K lie very far apart. In PBEsol, VASP with BoltzTraP2 repeated 131 cells of up to 8 atoms within a median 2.5% for equal paths and 5% for equal times, though a tenth were over about 20% off, and the worst 73%. The finer settings moved the mean transverse magnetoresistance at 100 T nm by a median 0.3% of itself and up to 20%, where it's over 0.001%. HSE06's k-mesh is twice as coarse as the others', and neither it nor the phonons' meshes were tested.", "lab_check": "Our Hall coefficients missed their lab check, which was fixed beforehand for equal paths. In 15 nonmagnetic compounds at room temperature, two of them silicides and none an aluminide, the main method's differed from the measured ones by a median 59%, with one sign wrong, and 5 of 14 elements' signs were wrong too. For equal times the compounds' differed by 57%, with no sign wrong. With the phonons' own scattering they differed by 39%, with no sign wrong, in the 14 that gave a value. Most of the measurements are of films or were read off figures, and three doubtful ones were left out. Other studies of three of our worst misses, which we looked for only afterwards, differ from those used by up to tenfold and lie nearer to ours, so these figures may overstate our errors up to twofold.", "series": ["Crystals in I4/mmm with 2 B, 1 C, 1 La and 2 X in the primitive cell: Hall coefficients"], "doubts": ["Some of these results are doubtful; see the notes after them."], "with_the_phonons'_scattering": "Its phonons weren't calculated, so its stability is unchecked too.", "Hall_coefficient_at_295_K_for_assumed_scattering_1e-10_m3_C": {"r²SCAN": {"equal_mean_free_paths": {"field along a": 3.52, "field along c": 2.15, "mean": 3.06}, "equal_relaxation_times": {"field along a": 3.31, "field along c": 0.98, "mean": 2.54}}, "PBEsol": {"equal_mean_free_paths": {"field along a": 3.78, "field along c": 1.98, "mean": 3.18}, "equal_relaxation_times": {"field along a": 3.47, "field along c": 0.955, "mean": 2.63}}, "LAK": {"equal_mean_free_paths": {"field along a": 3.5, "field along c": 2.24, "mean": 3.08}, "equal_relaxation_times": {"field along a": 3.45, "field along c": 1.06, "mean": 2.65}}, "HSE06": {"equal_mean_free_paths": {"field along a": 3.61, "field along c": 2.52, "mean": 3.24}, "equal_relaxation_times": {"field along a": 3.45, "field along c": 0.841, "mean": 2.58}}, "r²SCAN with spin–orbit coupling": {"equal_mean_free_paths": {"field along a": 3.98, "field along c": 1.75, "mean": 3.24}, "equal_relaxation_times": {"field along a": 4.56, "field along c": 0.328, "mean": 3.15}}}, "its_mean_for_equal_paths": {"sign": "All 5 methods with a value have it positive, though they share that assumption.", "range_across_methods_1e-10_m3_C": 0.18, "as_percent_of_their_mean_size": 5.7}, "from_that_mean": {"r²SCAN": {"sign": "as of holes", "Hall_density_1e22_per_cm3": 2.04, "Hall_density_per_atom": 0.268, "Hall_mobility_for_each_nm_of_path_cm2_V_s": 2.4}, "PBEsol": {"sign": "as of holes", "Hall_density_1e22_per_cm3": 1.96, "Hall_density_per_atom": 0.258, "Hall_mobility_for_each_nm_of_path_cm2_V_s": 2.51}, "LAK": {"sign": "as of holes", "Hall_density_1e22_per_cm3": 2.03, "Hall_density_per_atom": 0.266, "Hall_mobility_for_each_nm_of_path_cm2_V_s": 2.39}, "HSE06": {"sign": "as of holes", "Hall_density_1e22_per_cm3": 1.92, "Hall_density_per_atom": 0.253, "Hall_mobility_for_each_nm_of_path_cm2_V_s": 2.47}, "r²SCAN with spin–orbit coupling": {"sign": "as of holes", "Hall_density_1e22_per_cm3": 1.93, "Hall_density_per_atom": 0.253, "Hall_mobility_for_each_nm_of_path_cm2_V_s": 2.4}}, "by_band_in_r²SCAN_for_equal_paths": {"about": "The bands near the Fermi level, upwards in energy, but for those with next to no part. Two that a screw axis sticks together on a face of the zone count as one.", "bands": [{"percent_of_the_conductivity": 0.2, "part_of_the_mean_Hall_coefficient_1e-10_m3_C": 0.043}, {"percent_of_the_conductivity": 13.9, "part_of_the_mean_Hall_coefficient_1e-10_m3_C": 0.422}, {"percent_of_the_conductivity": 34.5, "part_of_the_mean_Hall_coefficient_1e-10_m3_C": 1.52}, {"percent_of_the_conductivity": 49.2, "part_of_the_mean_Hall_coefficient_1e-10_m3_C": 1.8}, {"percent_of_the_conductivity": 2.1, "part_of_the_mean_Hall_coefficient_1e-10_m3_C": -0.728}]}, "magnetoresistance": {"about": "The rise of the resistivity in a field, in % and to no finer than 0.001, for equal paths. It depends only on the field times the path. A mean is over fields and currents along x, y and z. These values have no lab check.", "transverse_mean": {"r²SCAN": {"100 T nm": 0.95, "1000 T nm": 23.0}, "PBEsol": {"100 T nm": 0.87, "1000 T nm": 20.0}, "LAK": {"100 T nm": 0.94, "1000 T nm": 23.0}, "HSE06": {"100 T nm": 0.93, "1000 T nm": 21.0}, "r²SCAN with spin–orbit coupling": {"100 T nm": 0.47, "1000 T nm": 18.0}}, "longitudinal_mean": {"r²SCAN": {"100 T nm": 0.43, "1000 T nm": 9.9}, "PBEsol": {"100 T nm": 0.39, "1000 T nm": 9.6}, "LAK": {"100 T nm": 0.4, "1000 T nm": 9.8}, "HSE06": {"100 T nm": 0.4, "1000 T nm": 9.3}, "r²SCAN with spin–orbit coupling": {"100 T nm": 0.15, "1000 T nm": 7.8}}, "in_r²SCAN_at_100_T_nm": {"field along x": {"current along x": 0.41, "current along y": 0.56, "current along z": 1.5}, "field along y": {"current along x": 0.56, "current along y": 0.41, "current along z": 1.5}, "field along z": {"current along x": 0.82, "current along y": 0.82, "current along z": 0.47}}}, "Fermi_surface": {"r²SCAN": {"rho_lambda_1e-16_ohm_m2": {"along a": 11.2, "along c": 17.7, "mean": 12.8}, "mean_speed_1e5_m_s": 5.96, "ballistic_conductance_1e15_S_m2": {"(001)": 0.473, "(100)": 0.646, "(110)": 0.633, "(101)": 0.624, "(111)": 0.625}}, "PBEsol": {"rho_lambda_1e-16_ohm_m2": {"along a": 11.4, "along c": 16.3, "mean": 12.7}, "mean_speed_1e5_m_s": 5.75, "ballistic_conductance_1e15_S_m2": {"(001)": 0.496, "(100)": 0.639, "(110)": 0.625, "(101)": 0.621, "(111)": 0.619}}, "LAK": {"rho_lambda_1e-16_ohm_m2": {"along a": 11.2, "along c": 18.5, "mean": 12.9}, "mean_speed_1e5_m_s": 5.99, "ballistic_conductance_1e15_S_m2": {"(001)": 0.459, "(100)": 0.641, "(110)": 0.633, "(101)": 0.619, "(111)": 0.624}}, "HSE06": {"rho_lambda_1e-16_ohm_m2": {"along a": 12.0, "along c": 15.9, "mean": 13.1}, "mean_speed_1e5_m_s": 6.82, "ballistic_conductance_1e15_S_m2": {"(001)": 0.5, "(100)": 0.609, "(110)": 0.604, "(101)": 0.593, "(111)": 0.597}}, "r²SCAN with spin–orbit coupling": {"rho_lambda_1e-16_ohm_m2": {"along a": 11.6, "along c": 20.3, "mean": 13.5}, "mean_speed_1e5_m_s": 5.56, "ballistic_conductance_1e15_S_m2": {"(001)": 0.434, "(100)": 0.6, "(110)": 0.621, "(101)": 0.581, "(111)": 0.607}}}, "at_0_K": {"Hall_coefficient_1e-10_m3_C": {"r²SCAN": {"equal_mean_free_paths": {"field along a": 3.44, "field along c": 2.15, "mean": 3.01}, "equal_relaxation_times": {"field along a": 3.33, "field along c": 0.972, "mean": 2.55}}}, "largest_change_of_a_component_with_finer_meshes_and_sheets_in_r²SCAN": {"equal_mean_free_paths": {"1e-10_m3_C": 0.003, "percent_of_the_largest_component": 0.1}, "equal_relaxation_times": {"1e-10_m3_C": 0.002, "percent_of_the_largest_component": 0.0}}}, "copper_calculated_likewise": {"Hall_coefficient_at_295_K_1e-10_m3_C": {"with_the_phonons'_scattering": {"r²SCAN": -0.399, "PBEsol": -0.389, "RPBE": -0.477}, "equal_mean_free_paths": {"r²SCAN": -0.357, "PBEsol": -0.358, "LAK": -0.35, "HSE06": -0.375}, "equal_relaxation_times": {"r²SCAN": -0.452, "PBEsol": -0.453, "LAK": -0.444, "HSE06": -0.472}}, "transverse_magnetoresistance_at_100_T_nm_percent": {"r²SCAN": 0.027, "PBEsol": 0.027, "LAK": 0.027, "HSE06": 0.028}}, "structure_in_r²SCAN": {"conventional_cell": {"lengths_A": [3.8764, 3.8764, 10.4835], "angles_deg": [90.0, 90.0, 90.0]}, "primitive_vectors_A": [[-1.9382, 1.9382, 5.2417], [1.9382, -1.9382, 5.2417], [1.9382, 1.9382, -5.2417]], "fractional_sites": [["La", 0.0, 0.0, 0.0], ["Ir", 0.75, 0.25, 0.5], ["Ir", 0.25, 0.75, 0.5], ["B", 0.3553, 0.3553, 0.0], ["B", 0.6447, 0.6447, 0.0], ["C", 0.5, 0.5, 0.0]]}, "notes_on_the_results": {"doubts": ["In HSE06 the program warned of a possible lower state, with a gap or unpaired spins, though true metals can get that warning too. None was searched for."]}, "run_times": ["r²SCAN relaxation of the crystal, with a search for lower electronic states, in our DFT code (6 atoms): 325 s on 32 vCPUs (AMD EPYC).", "r²SCAN Fermi sheets at 295 K, with their orbits in a magnetic field, in our DFT code (6 atoms): 689 s on 16 vCPUs (Intel Xeon).", "r²SCAN Fermi sheets at 0 K, with their orbits in a magnetic field, in our DFT code, 2 runs (6 atoms): 59 to 89 s each on 16 vCPUs (AMD EPYC, Intel Xeon).", "PBEsol Fermi sheets at 295 K, with their orbits in a magnetic field, in our DFT code (6 atoms): 169 s on 16 vCPUs (AMD EPYC).", "LAK Fermi sheets at 295 K, with their orbits in a magnetic field, in our DFT code (6 atoms): 199 s on 16 vCPUs (Intel Xeon).", "HSE06 Fermi sheets at 295 K, with their orbits in a magnetic field, in our DFT code (6 atoms): 183 s on 16 vCPUs (Intel Xeon).", "r²SCAN with spin–orbit coupling Fermi sheets at 295 K, with their orbits in a magnetic field, in our DFT code (6 atoms): 123 s on 16 vCPUs (AMD EPYC)."]}